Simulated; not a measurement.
{"formula": "Zr5TiPd4", "space_group": "P4/mmm", "property": "magnetic ground state among collinear orders", "method": {"name": "r²SCAN", "program": "dft", "known_error": "On metals with no moment on V to Ni or in an f shell in our tests, it told rightly whether a magnet has a net moment or is an antiferromagnet in 4 of 7, gave moments to 7 of 18 that have no magnetic order, and made weak magnets' moments several times too large. Its competing phases and elements may have used any of our builds. Put on one zero, their energies agreed within 0.13 meV per atom in nine of ten, but about one magnetic run in fifty ended in another state."}, "notes": ["The moments are spins alone, and a site's is that within a sphere whose radius is about 0.4 of its atom's shortest bond.", "A label such as Zr1 counts that element's sites, in the structure's order."], "caution": "Some of these results are doubtful; see the notes after them.", "structure": {"cell": {"a": 3.218, "c": 18.218}, "sites": [["Zr", "1a", 0, 0, 0], ["Zr", "2g", 0, 0, 0.1968], ["Zr", "2g", 0, 0, 0.3943], ["Ti", "1d", 0.5, 0.5, 0.5], ["Pd", "2h", 0.5, 0.5, 0.0921], ["Pd", "2h", 0.5, 0.5, 0.2988]], "relaxed_in": "r²SCAN", "starting_structure": "a calculated one from the Alexandria database"}, "values": {"magnetic_order": "ferromagnetic", "kind_of_order_is_decided_in_this_method": false, "net_moment_μB_per_formula_unit": 0.87, "magnetisation_T": 0.054, "site_moments_μB": {"Zr1": -0.08, "Zr2": 0.3}, "spin_polarisation_at_fermi_level_percent": -6, "list_of_orders": [{"order": "spins opposed in all of the Ti–Ti pairs at 3.36 Å (0.2 μB on only 1/3 of the Zr and 1.3 μB on Ti)", "energy_meV_per_magnetic_atom": -39}, {"order": "spins opposed in half of the Ti–Ti pairs at 3.36 Å (0.2 μB on only 1/3 of the Zr and 0.7 μB on Ti)", "energy_meV_per_magnetic_atom": -8.3}, {"order": "parallel spins (0.2 μB on only 1/3 of the Zr)", "energy_meV_per_magnetic_atom": 0}]}, "ground_state": {"method": "r²SCAN", "program": "dft", "energy_above_hull_meV_per_atom": 85}, "notes_on_the_results": {"notes": ["By their coarse meshes of k-points, the list's energies can be several meV off.", "The polarisation is averaged over about 0.1 eV, and is negative since it favours the minority spin.", "The magnetic order is undecided, since the runs disagree on how the lowest states rank. The values are for one of them. DFT often gives a metal weak moments that the real one lacks, so this one's may not be real.", "This is the lowest state found from 14 collinear starts. The list's distances and energies, per magnetic atom, are from rougher runs with fewer k-points, on one structure from earlier in the search, far from the final one. The lowest of them had no final run. The atoms that count as magnetic here are 2/5 of the Zr."]}}